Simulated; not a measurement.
{"formula": "CaMgSe2", "space_group": "P4/mmm", "property": "band gap", "method": {"name": "HSE06, without phonons or spin–orbit coupling, but for the values that name the coupling", "program": "dft", "known_error": "In our tests on 150 semiconductors to which it gave 1 to 4 eV, HSE06 missed the measured gap by 0.3 eV on average, and was up to about 1 eV too narrow in ionic ones."}, "notes": ["The change that spin–orbit coupling makes to the gap is from HSE06 made self-consistent with it.", "In our tests on 16 gaps under 4 eV, HSE06 with the coupling was 0.2 eV narrower than measured on average, and it can be 1 eV narrower in an ionic crystal."], "structure": {"cell": {"a": 4.052, "c": 5.735}, "sites": [["Ca", "1a", 0, 0, 0], ["Mg", "1d", 0.5, 0.5, 0.5], ["Se", "1b", 0, 0, 0.5], ["Se", "1c", 0.5, 0.5, 0]], "relaxed_in": "r²SCAN", "starting_structure": "a calculated one from the Alexandria database"}, "values": {"band_gap_eV": 2.15, "gap_type": "indirect", "valence_top_at": "Γ", "conduction_bottom_at": "M", "least_direct_gap_eV": 2.29, "least_direct_gap_at": "Γ", "band_gap_with_spin_orbit_eV": 2.0, "least_direct_gap_with_spin_orbit_eV": 2.14}, "ground_state": {"method": "r²SCAN", "program": "dft", "energy_above_hull_meV_per_atom": 71, "band_gap_eV": 1.97, "magnetic_order": "none"}, "run_times": {"this_property": ["HSE06 single point with band energies (4 atoms, 108 k-points, bands at 1 k-point): 8 s on 16 vCPUs (AMD EPYC).", "r²SCAN+SOC single point with band energies (4 atoms, 64 k-points, with a search for the band edges over many further k-points): 6 s on 16 vCPUs (AMD EPYC).", "HSE06+SOC single point (4 atoms, 108 k-points): 34 s on 16 vCPUs (AMD EPYC).", "Together these used 13 vCPU-minutes."]}}